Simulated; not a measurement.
{"formula": "LaAg10Zn2", "space_group": "Fmmm", "property": "orbital make-up of the electronic states", "method": {"name": "r²SCAN, with Löwdin's projections of the states", "program": "our DFT code", "known_error": "In our tests on 61 crystals, our DFT code and VASP agreed within 0.05 eV on a centre and 1 point on a share nine times in ten, but another choice of orbitals often changes a share by 10 to 60% of itself, and typically moves a centre by 0.1 eV, or by 0.3 for an early metal's d and 0.7 for a metal's p."}, "notes": ["Our DFT code projects the states on free atoms' orbitals, made orthogonal by Löwdin's method, and our own script averages over energy, so counts and shares are approximate.", "A shell's centre is the mean energy of the middle 80% of its filled states, over all its element's atoms, and its marks are the means around their 10% and 90% points. Its count includes its share of the bonds, so a formally empty shell has one too.", "In our tests against measurement (in arXiv:1505.05245 and arXiv:2007.11150), r²SCAN put the d states of Zn and Cd 1.6 to 3.2 eV too high.", "Energies are from the Fermi level, and states are counted down to −12 eV, or −17 for La 5d and Zn 3d. A shell may have gaps between its marks, so its centre is a mean and needn't be a level. Weight in a distant band can pull a mark far out, and the centre too.", "Densities of states are of both spins, and are converged to about 5%, except beside narrow peaks and in dips. Those at the Fermi level are averaged over about 0.1 eV, so beside a steep edge they take in its tail.", "The d shell of La is wide enough to take in part of the neighbours' states, so its weight in the filled states and at the Fermi level can be too high.", "The f shell of La is empty in the free atom, so its count is mixed in from other states, and its weight in the filled states and at the Fermi level depends much on the projection."], "caution": "Some of these results are doubtful; see the notes after them.", "structure": {"cell": {"a": 5.358, "b": 13.32, "c": 13.475}, "sites": [["La", "4a", 0, 0, 0], ["Ag", "8e", 0.25, 0.25, 0], ["Ag", "16m", 0, 0.107, 0.3867], ["Ag", "16m", 0, 0.1726, 0.1784], ["Zn", "8d", 0.25, 0, 0.25]], "relaxed_in": "r²SCAN", "starting_structure": "a calculated one from the Alexandria database"}, "values": {"filled_shells": {"La 5d": {"electrons_per_atom": 2.3, "centre_eV": -2.44, "lower_mark_eV": -6.0, "upper_mark_eV": -0.2}, "La 4f": {"electrons_per_atom": 0.2, "centre_eV": -2.1, "lower_mark_eV": -5.6, "upper_mark_eV": -0.1}, "Ag 4d": {"electrons_per_atom": 9.9, "centre_eV": -4.95, "lower_mark_eV": -6.2, "upper_mark_eV": -3.8}, "Zn 3d": {"electrons_per_atom": 10.0, "centre_eV": -7.64, "lower_mark_eV": -8.0, "upper_mark_eV": -6.9}}, "states_at_the_fermi_level_per_eV_per_atom": 0.36, "mean_states_per_eV_per_atom_in_ranges_from_the_fermi_level": {"−1.5 to 0 eV": 0.31, "−0.3 to 0 eV": 0.32, "0 to 0.3 eV": 0.37, "0 to 1.5 eV": 0.46}, "shares_at_the_fermi_level_percent": {"La 5d": 24, "Ag 4d": 9, "La 4f": 3, "the rest": 63}, "states_at_the_fermi_level_per_eV_per_atom_of_its_element": {"La 5d": 1.14, "La 4f": 0.13, "Ag 4d": 0.044, "Zn 3d": 0.008}}, "ground_state": {"method": "r²SCAN", "program": "our DFT code", "energy_above_hull_meV_per_atom": 16, "magnetic_order": "none"}, "notes_on_the_results": {"notes": ["Within 1.5 eV of the Fermi level the density of states, per eV and atom and averaged over about 0.1 eV, is highest (1.12) at the upper end of that range. Within 1.5 eV of the Fermi level it is lowest (0.27) at −0.90 eV.", "The rest of the states lies in shells that aren't named, such as most elements' outer s, or in no orbital, as between the atoms. At the Fermi level it is so large that the named shells are a poor description. Most metals' empty p shells aren't projected on, so their neighbours' counts and shares take in part of that weight."]}, "run_times": {"this_property": ["Our DFT code, r²SCAN single point with density of states (13 atoms, 8×8×8 k-mesh, 14×14×14 k-mesh for the density of states): 76 s on 16 vCPUs (AMD EPYC)."]}}